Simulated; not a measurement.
{"formula": "KAuSe2", "space_group": "P4/mbm", "property": "Seebeck coefficient against doping and temperature", "of": {"carriers": "electrons"}, "method": {"name": "Boltzmann equation at a constant relaxation time, on HSE06's bands with spin–orbit coupling, as our own script fitted them to its levels and r²SCAN's", "program": "The DFT code and BoltzTraP2 26.3.1", "known_error": "In our tests on 16 doped crystals with gaps under 1 eV in r²SCAN, it missed 66 measured coefficients by 20 μV/K in the median, and nine in ten by under 70."}, "notes": ["BoltzTraP2 interpolated the bands from 264 k-points that symmetry leaves distinct, and misses further points near the edges by about 1 meV.", "Each mass is that of one parabolic band with as many electrons and the same conductivity or Seebeck coefficient.", "While one sign of carrier conducts, the coefficient depends on how the relaxation time changes with energy, and not on its length. The second set of values has scattering in proportion to the density of states, which in doped crystals missed measurements by more, nearly always falling short, and sometimes had the wrong sign.", "Doping only moves the Fermi level in the static crystal's bands, which is crude at 10²¹ per cm³. Phonon drag and polarons are left out, and whether the crystal can be so doped or so heated isn't calculated."], "caution": "Some of these results are doubtful; see the notes after them.", "values": {"net_doping_per_cm3": [1e+18, 1e+19, 1e+20, 1e+21], "seebeck_coefficient_microvolt_per_K": {"300 K": [-644, -446, -255, -102], "600 K": [-738, -540, -344, -158], "900 K": [-779, -581, -383, -188]}, "seebeck_coefficient_with_scattering_by_density_of_states_microvolt_per_K": {"300 K": [-575, -378, -190, -66], "600 K": [-688, -491, -297, -139], "900 K": [-757, -560, -364, -187]}, "seebeck_coefficient_by_axis_microvolt_per_K": {"a": {"300 K": [-621, -423, -230, -66], "600 K": [-692, -494, -296, -103], "900 K": [-719, -524, -326, -126]}, "c": {"300 K": [-648, -450, -259, -106], "600 K": [-744, -546, -349, -163], "900 K": [-784, -586, -388, -193]}}, "conductivity_over_relaxation_time_1e18_per_ohm_m_s": {"300 K": [0.043, 0.43, 4.3, 39], "600 K": [0.039, 0.39, 3.9, 37], "900 K": [0.036, 0.36, 3.6, 35]}, "conductivity_over_relaxation_time_by_axis_1e18_per_ohm_m_s": {"a": {"300 K": [0.0094, 0.093, 0.9, 6.2], "600 K": [0.0064, 0.064, 0.62, 4.7], "900 K": [0.0047, 0.047, 0.46, 3.6]}, "c": {"300 K": [0.11, 1.1, 11, 100], "600 K": [0.1, 1.0, 10, 100], "900 K": [0.099, 0.99, 9.9, 97]}}, "undoped_seebeck_coefficient_microvolt_per_K": {"900 K": -448}, "undoped_seebeck_coefficient_with_scattering_by_density_of_states_microvolt_per_K": {"900 K": -221}, "undoped_seebeck_coefficient_by_axis_microvolt_per_K": {"a": {"900 K": 660}, "c": {"900 K": -952}}, "undoped_conductivity_over_relaxation_time_1e18_per_ohm_m_s": {"900 K": 0.0011}, "undoped_conductivity_over_relaxation_time_by_axis_1e18_per_ohm_m_s": {"a": {"900 K": 0.00053}, "c": {"900 K": 0.0024}}, "undoped_carriers_of_each_sign_per_cm3": {"900 K": 2.2e+16}, "fermi_level_above_the_conduction_band_bottom_eV": {"300 K": [-0.13, -0.07, 0.0, 0.1], "600 K": [-0.31, -0.2, -0.07, 0.08], "900 K": [-0.52, -0.34, -0.16, 0.04]}, "conductivity_mass_in_electron_masses": {"300 K": [0.65, 0.65, 0.66, 0.73], "600 K": [0.72, 0.72, 0.73, 0.77], "900 K": [0.78, 0.78, 0.78, 0.81]}, "seebeck_mass_in_electron_masses": {"300 K": [3.2, 3.2, 3.3, 3.7], "600 K": [3.3, 3.3, 3.3, 3.3], "900 K": [3.0, 3.0, 3.0, 2.9]}, "highest_power_factor_over_relaxation_time_1e10_W_per_m_K2_s": {"300 K": 41, "600 K": 91, "900 K": 120}, "doping_at_that_power_factor_per_cm3": {"300 K": 7e+20, "600 K": 1e+21, "900 K": 1e+21}, "seebeck_coefficient_at_that_power_factor_microvolt_per_K": {"300 K": -121, "600 K": -161, "900 K": -188}, "gap_of_these_bands_eV": 1.6}, "structure": {"cell": {"a": 7.643, "c": 3.679}, "sites": [["K", "2a", 0, 0, 0], ["Au", "2d", 0, 0.5, 0], ["Se", "4h", 0.155, 0.655, 0.5]], "relaxed_in": "r²SCAN+rVV10", "starting_structure": "a measured one from the Crystallography Open Database"}, "ground_state": {"method": "r²SCAN+rVV10", "program": "dft", "energy_above_hull_meV_per_atom": 0, "magnetic_order": "none"}, "notes_on_the_results": {"notes": ["The bands are r²SCAN's, corrected by a fit to HSE06's own levels at 51 k-points. Near the edges the fit misses a point that is left out of it by about 8 meV, on average.", "The bands have a gap of 1.60 eV, against a gap of 0.98 eV in r²SCAN with spin–orbit coupling.", "Within 0.3 eV of their bottom, the conduction bands have minima at a point near k = (0.5, 0.5, 0.22) (2 valleys, shared by 2 bands). Here k is in the reciprocal axes of the conventional cell. Near the valence band's top the fit misses one of HSE06's own levels by 26 meV. Valleys with a barrier of under 15 meV between them count as one.", "The undoped values hang on the gap, and the coefficient above all on the assumption that electrons and holes have the same relaxation time. At 900 K they hold only for a perfect crystal, since a real one's defects can outnumber so few carriers. At 900 K the coefficient can be tens of μV/K off, since the sums count no state over 18 kT from the Fermi level. At 300 and 600 K the gap is too wide for the sums to give them.", "The values without an axis are for grains of all orientations side by side. It can conduct under 5% as well in the plane of a and b as it does at best, so the coefficient there is of little use.", "The highest power factor is sought among the dopings of 10¹⁷ to 10²¹ per cm³ that give the coefficient the carriers' own sign, and leave the Fermi level within 0.5 eV of the gap. At 900 K it is still rising at one of those limits.", "The remaining notes are on the crystal's structure and ground state.", "Learned potentials relaxed some other structures of this formula and put them higher, and DFT didn't calculate them, so one may still be lower.", "At its size, the gap in r²SCAN+rVV10 is typically 20 to 40% too narrow, by our tests, and can be under half the real one."]}, "run_times": {"this_property": ["r²SCAN single point, 2 runs (8 atoms): 6 s (54 k-points) and 15 s (180 k-points) on 4 vCPUs (AMD EPYC).", "r²SCAN single point with band energies, 4 runs (8 atoms, 54 k-points): from 8 s (bands at 11 k-points) to 12 s (bands at 54 k-points) on 4 vCPUs (AMD EPYC), summing to 39 s.", "r²SCAN+SOC single point with band energies, 4 runs (8 atoms, 54 k-points): from 9 s (bands at 30 k-points) to 27 s (bands at 113 k-points) on 16 vCPUs (AMD EPYC), summing to 72 s.", "r²SCAN+SOC single point with band energies, 2 runs (8 atoms, 54 k-points): 11 s (bands at 5 k-points) and 13 s (bands at 9 k-points) on 4 vCPUs (AMD EPYC).", "Gaussian-process model of a hybrid's correction to the bands, 4 runs: 1 to 2 s each on 4 vCPUs (AMD EPYC), summing to 7 s.", "HSE06+SOC single point with band energies, 4 runs (8 atoms, 45 k-points, light settings): from 47 s to 96 s (both of those: bands at 9 k-points) on 16 vCPUs (AMD EPYC), summing to 5.2 min.", "BoltzTraP2, band interpolation and Boltzmann transport (8 atoms, 8 bands, 264 irreducible k-points): 4 s on 4 vCPUs (AMD EPYC).", "BoltzTraP2, band interpolation and search for valleys (8 atoms, 8 bands, 264 irreducible k-points): 4 s on 4 vCPUs (AMD EPYC).", "Together these used 1.8 vCPU-hours."]}}